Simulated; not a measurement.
{"formula": "NbAgGa2", "space_group": "P4/mmm", "property": "optical response and colour of a metal", "method": {"name": "r²SCAN", "program": "dft", "known_error": "In our tests on 21 metals, its reflectance near 633 nm missed the measured one by 4 percentage points in the median, but by 19 to 28 in copper, TiN and AuAl₂, and in an earlier test by 38 in VN."}, "notes": ["The spectrum is that of independent particles, without local fields or spin–orbit coupling. The free electrons' damping isn't calculated, but taken as 0.1 eV. The transitions between bands are smeared by 0.1 eV, and their lifetimes, which would smooth peaks and dips, are left out.", "A reflectance is a flat surface's at normal incidence, and the colour is that of its mirror reflection in daylight. They and ε are means over polarisations. The film is free-standing and has that mean ε, and the sunlight is AM1.5G. The sphere is far smaller than the wavelength, and a value for a range is a mean over photon energy.", "r²SCAN puts the filled d bands of Ag too high, so any transitions from them begin too low, in a true metal by some tenths of an eV.", "The lowest plasmon is taken as the first energy at which ε₁ rises through zero with an ε₂ under 2, or under 5 if that zero is sharp. The strongest peak of energy loss can lie far higher. Over 8 eV ε₁ often grazes zero, so the plasmon can be many eV wide, and another zero could have counted. Its energy hasn't been tested against measurement."], "structure": {"cell": {"a": 4.136, "c": 3.781}, "sites": [["Nb", "1a", 0, 0, 0], ["Ag", "1c", 0.5, 0.5, 0], ["Ga", "2e", 0, 0.5, 0.5]], "relaxed_in": "r²SCAN", "starting_structure": "a calculated one from the Alexandria database"}, "values": {"unscreened_plasma_energy_of_free_electrons_eV": 4.96, "least_unscreened_plasma_energy_over_polarisations_eV": 4.82, "polarisation_of_plasmon_and_onset": "none, as they are those of the mean ε", "lowest_plasmon_eV": 15.2, "interband_onset_eV": null, "reflectance_percent": {"450 nm": 47, "550 nm": 45, "633 nm": 45, "650 nm": 46}, "permittivity_at_633_nm": {"ε1": 7.2, "ε2": 15}, "interband_ε2": {"0.5 eV": 21, "0.75 eV": 19, "1 eV": 12, "1.25 eV": 11, "1.5 eV": 14, "2 eV": 15, "3 eV": 15, "5 eV": 13}, "colour_CIELAB": {"L*": 73, "a*": -1, "b*": -2, "C*": 2}, "sunlight_absorbed_by_an_opaque_piece_percent": 49, "daylight_through_a_10_nm_film_percent": 27, "width_of_hyperbolic_range_eV": 0.0, "absorption_of_a_small_sphere_in_water_um2_per_um3": {"400 to 700 nm": 12, "700 to 1350 nm": 7.2}, "mean_interband_ε2_from_800_to_2500_nm": 15}, "ground_state": {"method": "r²SCAN", "program": "dft", "energy_above_hull_meV_per_atom": 101, "magnetic_order": "none"}, "notes_on_the_results": {"notes": ["The free electrons' plasma energy is 4.96 eV (4.8 across c and 5.2 along c). The mean ε₁ first rises through zero at 1.17 eV, but with an ε₂ of 11 that is too damped to count as a plasmon. The lowest zero that is sharp, or has little loss, is the plasmon at 15.20 eV.", "Up to 8 eV, the mean ε₂ of the transitions between bands has local peaks of 19 at 2.6 eV and 18 at 4.4 eV. It is already over 1 at 0.3 eV, the lowest energy that is looked at, so no onset is given. A clear window, in which it stays under 1 just above the plasmon, is looked for only where the plasmon lies under 5 eV.", "At 633 nm, depending on the polarisation, it reflects 44% across c and 47% along c, a contrast of 2 points by the unrounded values.", "Between 0.5 and 5 eV, a small sphere of it in water absorbs with its most prominent peak at 1.14 eV, where its cross-section for each volume is 10 μm² per μm³ and ε is −1.2 + 11i for the polarisation that absorbs most. By 5 eV that cross-section has risen further, to 42. The sphere's plasmon needs ε₁ near −3.5 and a small ε₂."]}, "run_times": {"this_property": ["r²SCAN single point with independent-particle optics (4 atoms, 896 k-points, 448-point k-mesh for the optics, 56 bands, k·p interpolation between the k-points): 30 s on 4 vCPUs (AMD EPYC)."]}}